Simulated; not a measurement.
{"formula": "HgIn2UI6", "space_group": "P1", "property": "magnetic ordering temperature, exchange couplings and magnons", "method": {"name": "r²SCAN+U (U = 1 eV on uranium) fit to collinear orders' energies, with a classical Monte Carlo", "program": "The DFT code and UppASD 6.0.2", "known_error": "Our tests had too few crystals with such spins to give its error."}, "notes": ["These values belong to the calculated collinear order, which may well not be the real one, and another order would have others.", "The couplings are from the energies of collinear orders, with the relaxed crystal held. 13 runs were made, in cells of up to 40 atoms. The k-meshes have 12 to 24 points.", "The Curie–Weiss temperature is much rougher than an ordering temperature, and can have the wrong sign where couplings compete.", "With the same couplings, quantum spins S would have mean-field and Curie–Weiss temperatures (S + 1)/S times as large as these classical ones.", "With a U the couplings and magnons may still be too strong. Classical spins order too low, which can hide that in the temperature.", "The remaining notes are on the crystal's structure and ground state.", "The ground state's moments on uranium are the spins alone, without the orbital moments that spin–orbit coupling brings. The real moments on uranium, and their order, may be quite different, or they may vanish.", "An order of f orbitals can distort a crystal far more here than it really does.", "In our tests on UO₂, CeO₂ and CeF₃, the gap in r²SCAN+U was about 1 to 3 eV too narrow (against the measured gaps in Chen and Kaltsoyannis, J. Phys. Chem. C 126, 11426, 2022; Lukens et al., Chemical Science, 2023; and Itoh et al., Journal of Luminescence, 2009).", "r²SCAN+U can choose the wrong magnetic order, or give one to a crystal that really has none."], "caution": "Some of these results are doubtful; see the notes after them.", "values": {"neel_temperature_K": null}, "structure": {"cell": {"a": 8.178, "b": 8.318, "c": 8.48, "alpha": 83.72, "beta": 62.64, "gamma": 63.08}, "sites": [["Hg", "1a", 0, 0, 0], ["In", "1a", 0.1695, 0.9992, 0.2882], ["In", "1a", 0.3566, 0.5805, 0.9539], ["U", "1a", 0.0786, 0.5061, 0.6156], ["I", "1a", 0.2899, 0.2637, 0.8253], ["I", "1a", 0.3339, 0.7084, 0.5506], ["I", "1a", 0.4168, 0.258, 0.2712], ["I", "1a", 0.727, 0.7407, 0.9559], ["I", "1a", 0.8461, 0.2836, 0.664], ["I", "1a", 0.8779, 0.7629, 0.4099]], "relaxed_in": "r²SCAN+U (U = 1 eV on uranium)", "starting_structure": "a calculated one from the Alexandria database"}, "ground_state": {"method": "r²SCAN+U", "program": "dft", "energy_above_hull_meV_per_atom": 79, "magnetic_order": "antiferromagnetic", "kind_of_order_is_decided_in_this_method": false}, "notes_on_the_results": {"notes": ["The fit is too poor for any of the figures below to be given as a value. Such a misfit comes from couplings of more than two spins, from orbitals that are filled differently in different orders, or from longer couplings than could be fitted.", "They are fitted to E = −Σ J e·e over pairs of unit vectors, so a positive J favours parallel spins. There are 5 couplings, out to 8.7 Å, which take in those of longer bonds. Of the couplings, 3 are too small to tell from none, and taken as none. The fit misses the energies by 0.07 meV per spin, where those energies span 0.39 meV per spin. The spins are U 2.0 μB, by the orders' net moments. Spin–orbit coupling is left out, and the functional describes the f moments of U badly, so what follows may be far from the truth.", "The chief couplings in meV, each with the first atom's number of such neighbours and how their spins lie: U–U −0.09 (2 at 8.32 Å, opposed), −0.06 (2 at 8.66 Å, parallel).", "All of one atom's couplings add up to: U +0.06 meV. In such a sum each counts as positive where it favours this order. In the model, parallel spins lie 0.19 meV per spin above this order, with the structure held.", "Cooled in UppASD, the model ends in a spiral or canted state, 0.13 meV per spin below this order. That gain is 81.2% of the cooled state's energy. In that state the U–U pairs at 8.66 Å that are parallel in this order have a mean cosine of −1.00. The gain is under twice what the fit misses its own energies by, so it doesn't show which state is really lower.", "In a classical Monte Carlo (UppASD) the cooled state orders at 0.50 K, against 1.2 K in mean field. That state isn't the collinear order that was calculated. In one direction its order has next to no stiffness, since its layers or chains are hardly coupled or since couplings cancel, and a lone layer or chain of such spins never quite orders. So the Monte Carlo's figure is only an estimate: the temperature at which the order spreads across the finite sample that was simulated, or across one of its layers. Whether and where the real crystal orders would depend on its anisotropy and on quantum fluctuations, which are left out. The Curie–Weiss temperature is −1.2 K for these classical spins.", "The remaining notes are on the crystal's structure and ground state.", "The crystal's relaxation began in space group R3 with 10 atoms in the primitive cell, and didn't keep that symmetry.", "The magnetic order is undecided, since the lowest states are too close to rank with confidence.", "The ground state's band edges weren't searched for again with spin–orbit coupling, so its gap with that may be too wide."]}, "run_times": {"this_property": ["r²SCAN+U single point, 13 runs (spin-polarised): from 2.2 min (20 atoms, 24 k-points) to 27 min (40 atoms, 12 k-points) on 16 vCPUs, summing to 1.9 h.", "UppASD, classical Heisenberg Monte Carlo temperature scan with the model's ground state (2 spins and 4 couplings per cell, supercells of some thousands of spins): 63 s on 16 vCPUs (Intel Xeon).", "Together these used 31 vCPU-hours."]}}